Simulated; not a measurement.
{"series": "Reduction of M(V) with 4 × fluoride, at a net charge of 0, to M(IV), with a proton for each electron", "what_changes": "the element M", "about": "These values are gathered from the members' own records, and the series may have further members that aren't given here. A pair of members is compared in the methods that have both. The methods disagree on it if two put it in opposite orders, each by more than any stated margin, and it's otherwise too close to tell if one is within that margin. Signs are counted likewise. A percentage is null where the mean size is within the margin. Agreement between methods doesn't show that they're right.", "quantities": [{"quantity": "standard potential against the hydrogen electrode, in V, with no outer waters", "methods_and_checks": ["Single points in def2-TZVPD and SMD water, with any CCSD(T) in a local approximation (DLPNO) and near its basis limit, on B3LYP-D4's structures and vibrations of the lowest forms that a learned potential proposed, at 25 °C. Each species' form was chosen by ωB97M-V, allowing for outer waters, and so needn't be its lowest without them, or in another method. Against 76 potentials that were measured, or follow from measured constants, ωB97M-V's values with no outer waters were 0.47 V off on average (83% of their mean size), with a mean error of +0.43. The other methods' average misses were: PBE0-D3(BJ) 0.36, r²SCAN-D4 0.27, LC-ωPBE-D3(BJ) 0.44, CCSD(T) 0.29 (on 12). Between like-charged cases that differ only in the ion or the ligand, the 104 changes were off by 29% of their measured mean size, and 99% of the 83 of 0.2 V or more had the right sign. Within one oxidation state, the 46 changes were off by 18% of their measured mean size, and 100% of the 35 of 0.2 V or more had the right sign. The check of ωB97M-V, whose marks were 0.3 V, 50% and 85%, was missed."], "members": [{"member": "V", "note": "[VOF₃(HF)(H₂O)] + H⁺ + e⁻ ⇌ [VF₄(H₂O)₂].", "ωB97M-V": 1.4, "PBE0-D3(BJ)": 1.27, "r²SCAN-D4": 0.76, "LC-ωPBE-D3(BJ)": 1.36}, {"member": "Mo", "note": "[MoOF₃(HF)(H₂O)] + H⁺ + e⁻ ⇌ [MoF₄(H₂O)₂]. Its record lists a doubt.", "ωB97M-V": 0.38, "PBE0-D3(BJ)": 0.26, "r²SCAN-D4": 0.02, "LC-ωPBE-D3(BJ)": 0.49}, {"member": "W", "note": "[WF₄(OH)(H₂O)] + H⁺ + e⁻ ⇌ [WF₄(H₂O)₂].", "ωB97M-V": -0.24, "PBE0-D3(BJ)": -0.34, "r²SCAN-D4": -0.61, "LC-ωPBE-D3(BJ)": -0.2}], "agreement": {"margin": 0.05, "all methods": {"on_each_member's_sign": {"agree": 2, "disagree": 0, "too_close_to_tell": 1}, "on_each_pair's_order": {"agree": 3, "disagree": 0}}, "PBE0-D3(BJ) against ωB97M-V": {"on_each_member's_sign": {"agree": 3, "disagree": 0}, "on_each_pair's_order": {"agree": 3, "disagree": 0}, "mean_difference": -0.117, "mean_absolute_difference_as_percent_of_the_mean_size": 17.3, "mean_absolute_difference_in_changes_between_members_as_percent_of_their_mean_size": 1.8}, "r²SCAN-D4 against ωB97M-V": {"on_each_member's_sign": {"agree": 2, "disagree": 0, "too_close_to_tell": 1}, "on_each_pair's_order": {"agree": 3, "disagree": 0}, "mean_difference": -0.457, "mean_absolute_difference_as_percent_of_the_mean_size": 67.8, "mean_absolute_difference_in_changes_between_members_as_percent_of_their_mean_size": 17.1}, "LC-ωPBE-D3(BJ) against ωB97M-V": {"on_each_member's_sign": {"agree": 3, "disagree": 0}, "on_each_pair's_order": {"agree": 3, "disagree": 0}, "mean_difference": 0.0367, "mean_absolute_difference_as_percent_of_the_mean_size": 9.4, "mean_absolute_difference_in_changes_between_members_as_percent_of_their_mean_size": 9.1}}}]}